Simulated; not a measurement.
{"formula": "BaCuSeF", "space_group": "P4/nmm", "property": "self-trapping of a carrier as a small polaron", "of": {"carrier": "electron"}, "method": {"name": "r²SCAN supercell at one k-point, searched from several distortions in PBEsol, with the carrier's self-interaction avoided by taking its energy from an orbital of the distorted, neutral cell and its forces from a run with a twentieth of it", "program": "VASP 6.6.1, with our DFT code for the permittivities", "known_error": "In 34 cases in oxides and halides, of which only three were free holes, it agreed with measurement on whether a carrier traps itself."}, "notes": ["A starting distortion around a single atom was calculated for Cu and Ba, and for no other element.", "The remaining notes are on the crystal's structure and ground state.", "r²SCAN puts Cu's and Ag's filled d levels too high, so such a compound's gap is typically 0.6 to 1.1 eV too narrow, and can close."], "structure": {"origin_choice": 2, "cell": {"a": 4.221, "c": 9.17}, "sites": [["Ba", "2c", 0.25, 0.25, 0.3288], ["Cu", "2a", 0.75, 0.25, 0], ["Se", "2c", 0.25, 0.25, 0.8483], ["F", "2b", 0.75, 0.25, 0.5]], "relaxed_in": "r²SCAN", "starting_structure": "a calculated one from the Materials Project"}, "values": {"trapping_energy_eV": 0.0}, "ground_state": {"method": "r²SCAN", "program": "our DFT code", "energy_above_hull_meV_per_atom": 0, "magnetic_order": "none"}, "notes_on_the_results": {"notes": ["The supercell has 64 atoms, and its images lie 11.9 Å apart. In that cell, at one mean-value k-point, away from Γ, VASP relaxed three starting distortions with PBEsol, in which none bound the electron, and then the likeliest of them with r²SCAN. In r²SCAN, at that k-point, the undistorted cell's lowest empty orbital is 48% on Cu, 37% on Ba and 13% on Se, counting only what lies within spheres about the atoms, which would miss much of it if it is s-like.", "No self-trapped electron was found. From the likeliest starting structure it spread too far to count as localised in both functionals, even when the forces that it exerts on the atoms were artificially increased. So the trapping energy is given as 0. A large polaron, wider than the cell, isn't ruled out."]}, "run_times": {"this_property": ["Our DFT code, r²SCAN single point (8 atoms, 64 k-points): 8 s on 4 vCPUs (AMD EPYC).", "Our DFT code, r²SCAN DFPT Γ-point phonons, permittivity and Born charges with their ground state (8 atoms, 100 k-points, further k-points of its own for the field's response): 45 s on 16 vCPUs (AMD EPYC).", "pydefect, finite-size charge corrections: 3 s on 4 vCPUs (AMD EPYC)."]}}